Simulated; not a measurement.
{"formula": "TlCuScF6", "space_group": "C2", "property": "magnetic ground state among collinear orders", "method": {"name": "r²SCAN+U (U = 3 eV on Cu)", "program": "dft", "known_error": "It can choose the wrong order, or give one to a crystal that really has none, and on three antiferromagnets of divalent Cu in our tests, r²SCAN with a U made the strongest coupling 1.3 to 1.9 times the measured one. Its competing phases and elements may have used any of our builds. Put on one zero, their energies agreed within 0.13 meV per atom in nine of ten, but about one magnetic run in fifty ended in another state."}, "notes": ["The moments are spins alone, and a site's is that within a sphere whose radius is about 0.4 of its atom's shortest bond.", "A label such as F1 counts that element's sites, in the structure's order.", "The values with spin–orbit coupling rest on a further run, with no atom moved and the spins started along c. All the others leave it out.", "In our tests on five chlorides and bromides, the gap in r²SCAN with a U was up to 1.5 eV too narrow. We have tested no fluoride, whose gap may be several eV too narrow.", "Where Cu is beyond divalent, the gap and the moments can be false: r²SCAN with a U gave both to LaCuO₃, whose films are paramagnetic metals (Wang et al., arXiv:2504.07369, 2025)."], "caution": "Some of these results are doubtful; see the notes after them.", "structure": {"cell": {"a": 5.59, "b": 9.225, "c": 5.98, "beta": 91.75}, "sites": [["Tl", "2a", 0, 0, 0], ["Cu", "2b", 0, 0.3297, 0.5], ["Sc", "2b", 0, 0.6667, 0.5], ["F", "4c", 0.1195, 0.4883, 0.6811], ["F", "4c", 0.1681, 0.7997, 0.709], ["F", "4c", 0.1865, 0.1864, 0.6654]], "relaxed_in": "r²SCAN+U (U = 3 eV on Cu)", "starting_structure": "a calculated one from the Alexandria database"}, "values": {"magnetic_order": "ferromagnetic", "kind_of_order_is_decided_in_this_method": false, "net_moment_μB_per_formula_unit": 1.0, "magnetisation_T": 0.076, "site_moments_μB": {"Cu": 0.81, "F1": 0.05, "F3": 0.04}, "with_spin_orbit": {"sizes_of_spin_moments_μB": {"Cu": 0.81}, "net_spin_moment_μB_per_formula_unit": 1.0}, "without_it_on_the_same_k_points": {"sizes_of_spin_moments_μB": {"Cu": 0.81}, "net_spin_moment_μB_per_formula_unit": 1.0}}, "ground_state": {"method": "r²SCAN+U", "program": "dft", "energy_above_hull_meV_per_atom": 52}, "notes_on_the_results": {"notes": ["The lowest orders that were compared lie within 1 meV per magnetic atom of each other, so in this method the crystal would order only below about 10 K, if at all, unless other pairs of spins couple more strongly.", "The magnetic order is undecided, since the lowest states are too close to rank with confidence. One of them has opposed spins and no net moment, and the values are for another.", "This is the lowest state found from seven collinear starts. With the full k-points, and relaxed only where that promised a gain, the best other state, in which the share of Cu–Cu pairs that are opposed is none at 5.39 Å and all at 5.98 Å, lies within 0.1 meV per Cu of it.", "The electrons with a U may settle in several states, and this is the lowest that a search found in this cell."]}}